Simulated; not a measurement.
{"formula": "CaEu2NbO6", "space_group": "P2_1/c", "property": "electric field gradients and quadrupole couplings", "method": {"name": "r²SCAN", "program": "dft", "known_error": "In our tests on 74 crystals, none a known magnet or with a U, 83 quadrupole couplings lay typically 10% from the measured ones, but small ones can be far off, and in four salts with nearly degenerate d orbitals Fe's Mössbauer splittings were mostly 1.6 to 3 times too large."}, "notes": ["The gradients are for atoms at rest. Vzz is the tensor's principal value of largest size. A coupling is the size of eQVzz/h, for the isotope's tabulated quadrupole moment Q (Stone, IAEA, INDC(NDS)-0833, 2021). A site's number counts its element's sites in the structure's order.", "Spin–orbit coupling is left out, which can move the gradients at and beside Eu. In our tests it moved some heavy elements' by next to nothing, and Bi's in Bi₂Se₃ by over half.", "The gradients are those of the magnetic state, whose order, uneven filling of the orbitals or slight distortion can give a site a gradient or an asymmetry that the structure's symmetry forbids. Where it makes a site's atoms differ, the largest is given. An NQR line leaves out the hyperfine field of that order, which would split it.", "The remaining notes are on the crystal's structure and ground state.", "r²SCAN can make the volume of a compound of divalent Eu 5% too small. It also binds trivalent Eu too weakly, by about 0.6 eV for each Eu atom beyond its usual error, in our test against measurement.", "r²SCAN can choose the wrong magnetic order in a metal."], "caution": "Some of these results are doubtful; see the notes after them.", "values": {"sites": {"Ca": {"Vzz_1e21_V_per_m2": -1.1, "asymmetry": 0.5, "isotope": "43Ca", "quadrupole_coupling_size_MHz": 1.08, "highest_NQR_line_MHz": 0.226}, "Eu": {"Vzz_1e21_V_per_m2": null}, "Nb": {"Vzz_1e21_V_per_m2": -2.59, "asymmetry": 0.81, "Vzz_axis": "at 14° to its shortest bond (to O)", "isotope": "93Nb", "quadrupole_coupling_size_MHz": 20.0, "highest_NQR_line_MHz": 3.15}, "O1": {"Vzz_1e21_V_per_m2": 2.08, "asymmetry": 0.24, "isotope": "17O", "quadrupole_coupling_size_MHz": 1.29, "highest_NQR_line_MHz": 0.382}, "O2": {"Vzz_1e21_V_per_m2": 1.66, "asymmetry": 0.77, "isotope": "17O", "quadrupole_coupling_size_MHz": 1.03, "highest_NQR_line_MHz": 0.283}, "O3": {"Vzz_1e21_V_per_m2": 0.72, "asymmetry": 0.51, "isotope": "17O", "quadrupole_coupling_size_MHz": 0.448, "highest_NQR_line_MHz": 0.129}}}, "structure": {"cell": {"a": 5.656, "b": 5.922, "c": 9.89, "beta": 124.55}, "sites": [["Ca", "2a", 0, 0, 0], ["Eu", "4e", 0.2316, 0.0566, 0.7455], ["Nb", "2d", 0.5, 0, 0.5], ["O", "4e", 0.1607, 0.1777, 0.4487], ["O", "4e", 0.26, 0.7183, 0.4327], ["O", "4e", 0.3836, 0.0504, 0.2697]], "relaxed_in": "r²SCAN", "starting_structure": "a guess, made by putting other elements into another crystal's structure, and relaxing or resizing it with learned potentials"}, "ground_state": {"method": "r²SCAN", "program": "dft", "energy_above_hull_meV_per_atom": 0, "magnetic_order": "antiferromagnetic", "kind_of_order_is_decided_in_this_method": false}, "notes_on_the_results": {"notes": ["In 10²¹ V/m², Vzz comes out as −14.5 (asymmetry 0.44) at Eu. That isn't given as a value, since the f shell isn't half full, and this calculation can't be relied on for which of its orbitals are filled.", "By Löwdin's projections, Nb's d orbitals hold 3.05 electrons, and dxy + dx²−y² − (dxz + dyz)/2 − dz² is −0.02, with z along the axis of Vzz. These counts move charge from anions to cations, so they compare only between sites with like neighbours, and to about 0.03 electron. A positive imbalance makes Vzz more positive, but uneven p orbitals, which aren't counted, often outweigh it.", "At Ca, O1, O2 and O3, a coarser mesh of k-points may change the gradient by up to a quarter, or by 0.04 × 10²¹ V/m² where it is small.", "Where the asymmetry is near 1, Vzz's sign and axis say little.", "The remaining notes are on the crystal's structure and ground state.", "Its Eu has a moment of about 6 μB, which marks it as trivalent, or nearly so. The real trivalent ion has no moment in its ground state, since its orbital moment, which is left out here, cancels its spin. r²SCAN also puts its one empty majority-spin 4f level at or just above the Fermi level, which closes any real gap or makes it far too narrow.", "The magnetic order is undecided, since the lowest states are too close to rank with confidence.", "r²SCAN puts europium's filled 4f states too high, which often closes a gap. In that functional the crystal's electrons nearly fill whole bands, so the real one may well be a semiconductor."]}, "run_times": {"this_property": ["r²SCAN single point with electric field gradients, 2 runs (20 atoms, spin-polarised): 10 min (336 k-points) and 16 min (672 k-points) on 16 vCPUs (Intel Xeon).", "r²SCAN single point (20 atoms, 336 k-points, spin-polarised): 14 min on 16 vCPUs (Intel Xeon).", "Together these used 11 vCPU-hours."]}}